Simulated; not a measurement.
{"formula": "K2TiW3O12", "space_group": "R-3m", "property": "effective masses", "method": {"name": "r²SCAN without spin–orbit coupling or phonons, as the bare bands' conductivity masses, averaged over each edge's carriers at 300 K", "program": "The DFT code and BoltzTraP2 26.3.1", "known_error": "In our tests against HSE06 with spin–orbit coupling, r²SCAN's mean masses were 8% off for the electrons of 12 semiconductors and 13% off for the holes of nine, which were mostly too light."}, "notes": ["A carrier's mass is the harmonic mean over directions.", "The distance to the next band is the least at one k-point, among the states within 0.1 eV of the edge.", "Spin–orbit coupling on its heavy atoms can change the masses markedly.", "Coordinates of k are in the reciprocal axes of the conventional cell.", "The remaining notes are on the crystal's structure and ground state.", "The gap in r²SCAN is typically 20 to 30% too narrow, by our tests.", "With spin–orbit coupling a gap in r²SCAN is usually too narrow, so it needn't be nearer the real one than the gap without."], "caution": "Some of these results are doubtful; see the notes after them.", "values": {"electron_mass_mₑ": 1.4, "electron_masses_by_direction_mₑ": {"in the ab plane": 0.97, "along c": 12}, "electron_density_of_states_mass_mₑ": 3.8, "effective_density_of_conduction_states_at_300_K_per_cm3": 1.9e+20, "conduction_bottom_at": "Γ", "distance_to_the_next_conduction_band_eV": 0.0, "hole_mass_mₑ": 2.2, "hole_masses_by_direction_mₑ": {"in the ab plane": 2.9, "along c": 1.5}, "hole_density_of_states_mass_mₑ": 8.9, "effective_density_of_valence_states_at_300_K_per_cm3": 6.7e+20, "valence_top_at": "near k = (0.2, 0.4, 1)", "distance_to_the_next_valence_band_eV": 0.0}, "structure": {"cell": {"a": 7.263, "c": 17.575}, "sites": [["K", "6c", 0, 0, 0.3512], ["Ti", "3a", 0, 0, 0], ["W", "9d", 0.5, 0, 0.5], ["O", "18h", 0.1231, 0.8769, 0.1887], ["O", "18h", 0.1255, 0.8745, 0.9356]], "relaxed_in": "r²SCAN", "starting_structure": "a calculated one from the Alexandria database"}, "ground_state": {"method": "r²SCAN", "program": "dft", "energy_above_hull_meV_per_atom": 26, "magnetic_order": "none"}, "notes_on_the_results": {"notes": ["Two bands meet at the conduction bottom, to within 5 meV.", "HSE06 puts the valence top at zone-boundary point k = (0, 0, 1.5), so the holes' masses may differ from these."]}, "run_times": {"this_property": ["r²SCAN single point with band energies, 3 runs (18 atoms, 50 k-points): from 11 s (bands at 1 k-point) to 19 s (bands at 28 k-points) on 4 vCPUs (Intel Xeon), summing to 46 s.", "r²SCAN single point with band energies, 4 runs (18 atoms, 50 k-points): from 22 s (bands at 193 k-points) to 50 s (bands at 320 k-points) on 16 vCPUs (Intel Xeon), summing to 2.1 min.", "BoltzTraP2, band interpolation and Boltzmann transport (18 atoms, 10 bands, 474 irreducible k-points): 13 s on 4 vCPUs (AMD EPYC).", "Together these used 38 vCPU-minutes."]}}